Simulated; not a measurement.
{"formula": "NaHF2", "space_group": "R-3m", "property": "lattice thermal conductivity", "of": {"temperature_K": 300}, "method": {"name": "the phonons' Boltzmann equation with three-phonon, four-phonon and isotope scattering, and wave-like tunnelling between branches, on forces from r²SCAN", "program": "The DFT code, and phono3py 4.13, with our own scripts for the force constants, the four-phonon rates and the isotopes' scattering", "known_error": "In our test of r²SCAN near 300 K on 44 crystals that are bonded in three dimensions, it lay typically 13% above single crystals' measured values and 50% above polycrystals', and one in ten was off by a factor of 2. None of those was a metal or a magnet, or held hydrogen. Our first tests had four-phonon rates from the quartic constants alone. With this record's method, on r²SCAN's or r²SCAN+rVV10's forces from the DFT code, 68 crystals' conductivities near 300 K lay a median of 12% above their measured values, and missed them by a factor of 1.3 on average. Most of those have no molecular ion."}, "notes": ["The conductivity is a mean over directions, for the perfect lattice as it is at 0 K, whether or not that survives to this temperature.", "The force constants were fitted to the forces in 108 randomly displaced supercells, with Born charges found by perturbation theory with r²SCAN.", "The strongest bonds set the cubic forces' share, which says little of a loosely held atom.", "The carriers' medians are weighted by the heat that each mode carries, and that of the free path needn't be the product of the other two. These medians follow whichever modes still carry the heat, so more scattering can raise them.", "Branches are counted from the lowest at each wavevector.", "The phonons' mesh has 4,335 wavevectors, and a listed mode's share of the heat is that of all its equivalent wavevectors together. The modes nearest Γ also stand for the longer waves that the mesh misses, so their shares, and those of the lowest frequencies, depend on the mesh. The four-phonon rates are sampled at random, so the lifetime and share of a mode that is scattered mostly that way can be far off.", "Tunnelling between branches is in the conductivity, and is left out of the shares of the heat and of the medians.", "Hydrogen's zero-point motion is large, and its effect on the force constants is left out. In our test, r²SCAN gave LiH 1.5 times its measured conductivity, and NaH 3 times a pressed pellet's.", "Wavevectors q are in the reciprocal axes of the conventional cell.", "The remaining notes are on the crystal's structure and ground state.", "The gap of a halide in r²SCAN is typically 25 to 35% too narrow, by our tests."], "caution": "Some of these results are doubtful; see the notes after them.", "values": {"conductivity_W_per_m_K": 6.7, "conductivity_by_axis_W_per_m_K": {"a": 7.3, "b": 7.3, "c": 5.5}, "isotopically_pure_conductivity_W_per_m_K": 6.8, "conductivity_in_100_nm_grains_W_per_m_K": 5.6, "conductivity_by_axis_within_one_100_nm_grain_W_per_m_K": {"a": 6.2, "b": 6.2, "c": 4.5}, "frequency_below_which_heat_is_carried_in_100_nm_grains_cm-1": {"50%": 86, "90%": 150}, "percent_of_heat_by_the_lowest_three_branches_in_100_nm_grains": 92, "lattice_thermal_diffusivity_mm2_per_s": 2.8, "isochoric_heat_capacity_MJ_per_m3_K": 2.42, "heat_carriers": {"median_free_path_nm": 12, "median_speed_km_per_s": 2.6, "median_lifetime_ps": 4.1, "percent_of_heat_capacity_that_carries_half_the_heat": 5.9}, "frequency_below_which_heat_is_carried_cm-1": {"50%": 79, "90%": 145}, "percent_of_heat_by_frequency_cm-1": {"0 to 20": 5, "20 to 40": 14, "40 to 60": 16, "60 to 80": 17, "80 to 100": 15, "100 to 120": 14, "120 to 140": 8, "140 to 160": 5, "160 to 180": 2, "over 180": 5}, "percent_of_heat_by_branch": {"1": 34, "2": 41, "3": 18, "4": 2, "5": 2, "6": 1, "7 to 12": 2}, "modes_that_carry_the_most_heat": [{"branch": 3, "at": "q = (1/17, 0, 0)", "equivalent_wavevectors": 6, "frequency_cm-1": 32, "speed_km_per_s": 4.8, "lifetime_ps": 16, "percent_of_heat": 1.5}, {"branch": 2, "at": "q = (1/17, 0, 0)", "equivalent_wavevectors": 6, "frequency_cm-1": 17, "speed_km_per_s": 2.5, "lifetime_ps": 53, "percent_of_heat": 1.4}, {"branch": 3, "at": "q = (1/17, 0, 1/5)", "equivalent_wavevectors": 6, "frequency_cm-1": 40, "speed_km_per_s": 5.4, "lifetime_ps": 14, "percent_of_heat": 1.3}, {"branch": 3, "at": "q = (0, 0, 1/5)", "equivalent_wavevectors": 2, "frequency_cm-1": 34, "speed_km_per_s": 6.9, "lifetime_ps": 24, "percent_of_heat": 1.1}, {"branch": 1, "at": "q = (0, 1/17, 1/5)", "equivalent_wavevectors": 6, "frequency_cm-1": 17, "speed_km_per_s": 2.3, "lifetime_ps": 63, "percent_of_heat": 1.1}, {"branch": 3, "at": "q = (0, 1/17, 1/5)", "equivalent_wavevectors": 6, "frequency_cm-1": 42, "speed_km_per_s": 5.3, "lifetime_ps": 11, "percent_of_heat": 1.0}, {"branch": 1, "at": "q = (1/17, 0, 0)", "equivalent_wavevectors": 6, "frequency_cm-1": 10, "speed_km_per_s": 1.8, "lifetime_ps": 72, "percent_of_heat": 0.9}, {"branch": 2, "at": "q = (1/17, 0, 1/5)", "equivalent_wavevectors": 6, "frequency_cm-1": 25, "speed_km_per_s": 3.0, "lifetime_ps": 31, "percent_of_heat": 0.9}], "heat_capacity_weighted_anharmonic_linewidth_percent_of_frequency": 3.8, "that_linewidth_without_four_phonon_scattering_percent": 1.2, "cubic_forces_at_classical_thermal_displacements_percent_of_harmonic": 26, "four_phonon_percent_of_heat_carrying_phonons_scattering": 23, "tunnelling_percent_of_conductivity": 3}, "structure": {"cell": {"a": 3.427, "c": 13.712}, "sites": [["Na", "3a", 0, 0, 0], ["H", "3b", 0, 0, 0.5], ["F", "6c", 0, 0, 0.4172]], "relaxed_in": "r²SCAN", "starting_structure": "a measured one, of the deuterated compound, from the Crystallography Open Database"}, "ground_state": {"method": "r²SCAN", "program": "dft", "energy_above_hull_meV_per_atom": 0, "magnetic_order": "none"}, "notes_on_the_results": {"notes": ["The isotopes' scattering is by Tamura's formula, with each atom's density of modes from our own sum over 83,333 wavevectors, in place of phono3py's widths.", "The four-phonon rates are our own sum of the golden rule. Beside the quartic constants, their amplitude has the cubic ones in second order, which cancel much of the quartic term where stiff bonds swing. Here four-phonon scattering still gives much of the mean linewidth. Small errors in the fitted constants can spoil that cancellation, so the linewidth may be too high, and the conductivity too low.", "Resonances, which the three-phonon rates already count, are subtracted from the four-phonon ones, and a rate that then falls below zero is set to zero.", "The conductivity would be 66% higher without four-phonon scattering, and 9% lower in the relaxation-time approximation. The rise without four-phonon scattering is more than those collisions' share suggests, partly since it rests on modes with little other scattering, which are sampled coarsely.", "Our own correction for the longest sound waves, which phono3py's mesh samples poorly, gives 4% of the conductivity.", "The grains' walls are taken to scatter every phonon. The conductivity in grains includes 0.18 W/(m K) of tunnelling, which was calculated again with the walls' scattering added to the modes' widths. The values by axis within one grain include tunnelling.", "By the fitted force constants, the lowest optical mode at Γ is 162 cm⁻¹, moving the atoms mostly perpendicular to c, with 100% of its kinetic energy on F; and the lowest mode of the waves that double the cell, at q = (0, 0, 3/2), is 33 cm⁻¹, moving the atoms mostly perpendicular to c, with 63% of its kinetic energy on F and 37% on Na. Under 40 cm⁻¹ the fit can be off by tens of cm⁻¹, and can hide a weak instability. A mode can be low because its atoms are heavy, so these shares needn't show which atom is held most loosely.", "A separate calculation of its harmonic spectrum, by frozen waves, found no imaginary mode at its own wavevectors."]}, "run_times": {"this_property": ["Drawing of randomly displaced supercells: 1 s on 4 vCPUs (AMD EPYC).", "r²SCAN single point, 112 runs: from 4 s (16 atoms, 2×2×2 k-mesh) to 14 s (32 atoms, 18 k-points) on 4 vCPUs (AMD EPYC), summing to 14 min.", "r²SCAN DFPT permittivity and Born charges with their ground state (4 atoms, 196 k-points, further k-points of its own for the field's response): 6 s on 4 vCPUs (AMD EPYC).", "phono3py and our own script, phonon Boltzmann transport with three-phonon scattering and randomly sampled four-phonon processes, after a fit of force constants to given forces (4 atoms, 4,335 three-phonon q-points): 23 min on 16 vCPUs (Intel Xeon).", "Together these used 7.1 vCPU-hours."]}}